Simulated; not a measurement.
{"molecule": "Fe(CO)3(N2)", "what": "How tricarbonyl(dinitrogen)iron ionises, takes up an electron and breaks into ions, in the gas", "formula": "C3FeN2O3", "ligands": {"CO": "carbonyl", "N2": "dinitrogen"}, "about": "Each species is calculated as one molecule in vacuum, in its lowest form found. Molecules are chosen to fill series, and some have never been made.", "series": ["The ions of M(CO)3(N2), in the gas", "The ions of Fe(CO)3L (L neutral), in the gas", "Ions by the loss of CO from M(CO)3(N2), in the gas", "Ions by the loss of CO from Fe(CO)3L (L neutral), in the gas", "Ions by the loss of N2 from M(CO)3(N2), in the gas", "Ions by the loss of L from Fe(CO)3L (L neutral), in the gas"], "method": {"program": "PySCF 2.15.1, with density fitting. Our own code converges most of its orbitals, by direct minimisation, moves the atoms, and does some of its sums in a faster order.", "structures": "Relaxed in ωB97X-D3(BJ) and def2-TZVP (def2-SVP on C and H past 12 atoms), with core potentials beyond Kr, and with diffuse s and p functions for an anion. Differences of its forces gave the harmonic vibrations. Hirshfeld's charges and spins rest on spherical, spin-restricted Hartree–Fock atoms in their ground configurations, with fractional fillings.", "search": "A neutral's shapes, conformers and spins were searched with the learned potential OrbMol-v2, and then with DFT. Each ion was relaxed in its likely spins, first in def2-SVP, from the neutral's structure, from forms that the potential proposed and, with up to 8 atoms, from stretched and bent ones. It's the lowest form that any start reached, even if its bonds changed. Other isomers weren't searched for, and may lie lower.", "energies": "Differences of single points on those structures, with all electrons and scalar relativity (X2C), in x2c-TZVPPall with diffuse s, p and d functions (on H, x2c-TZVPall with a diffuse s). Each electronic state is the lowest found in ωB97X-D3(BJ), and the other methods start from it. Open shells are unrestricted, and so is a singlet where that was found to lower it. The main method is ωB97M-V, whose VV10 term is added after convergence, and B2GP-PLYP is a double hybrid. Each species has the spin that is lowest in ωB97M-V, unless all three other functionals put another lower. PBE0, and r²SCAN more so, tend to spread a hole or an extra electron too widely, which makes such ions too stable. An anion counts only if it holds its electron, in ωB97M-V and at its own structure, since the energy of one that doesn't depends on the basis.", "CCSD(T)": "On BHandHLYP's determinant of the same state, in x2c-QZVPPall with diffuse s to f functions (on H, x2c-TZVPPall with diffuse s and p). The empty orbitals are cut to the natural ones with fillings over about 10⁻⁴, and MP2 adds the rest. The valence is correlated, with the outer core of groups 1 to 12 and the filled d shell of groups 13 and 14. It isn't extrapolated to a complete basis.", "shared_terms": "Every method's value includes the same spin–orbit shift, from two-component X2C with Boettger's screening, in a split-valence basis, with 30% exact and 70% non-collinear Slater exchange, whose spin part is scaled where a transition metal's spin would otherwise change. In tests that scaling itself lowered a state by up to 0.14 eV (2% of an ionisation energy), and which states had it isn't recorded. The shift can also miss much of a degenerate level's lowering, which matters most in small radicals of heavy metals. Adiabatic values and thresholds are for 0 K, with the same unscaled zero-point energies. Vertical ones have none. An affinity is positive where the anion lies below the neutral.", "neutrals_whose_search_was_refined_in_PBE0-D3(BJ)_in_dft": ["Fe(CO)3(N2)", "CO", "Fe(CO)3", "N2"]}, "checks_against_measurements": ["On 24 measured vertical ionisation energies of transition metals' compounds (d⁰ and d¹⁰ halides and oxides, metallocenes and two carbonyls), ωB97M-V is off by a mean of 0.22 eV (2.3%), which passes the limit of 5% that was set beforehand, as do its trends. It had no case like this one, so this counts as unchecked.", "On 23 measured adiabatic ionisation energies of transition metals' compounds (small oxides, carbonyls, Cp compounds and three monofluorides), ωB97M-V is off by a mean of 0.22 eV (2.9%), which passes the limit of 5% that was set beforehand, as do its trends. It had no case like this one, so this counts as unchecked.", "On 36 measured adiabatic electron affinities of transition metals' compounds (mostly oxides and carbonyls, with only two halides), ωB97M-V is off by a mean of 0.20 eV (9.8%), which passes the limit of 12% that was set beforehand, as do its trends. It had no case like this one, so this counts as unchecked.", "On 14 measured vertical detachment energies (two thirds of them of metal halides' closed-shell anions), ωB97M-V is off by a mean of 0.13 eV (2.7%), but that is too few to judge. It gave no value for 1 more. Its mean signed error is -2.0%, and its largest is 0.22 eV. Its differences between related molecules are 17% off, and 5 of the 5 that are clearly not zero have the right sign. The other methods' mean errors are PBE0-D3(BJ) 11.1% on 14, r²SCAN-D4 15.0% on 14, B2GP-PLYP-D3(BJ) 5.4% on 14, CCSD(T) 1.2% on 14.", "On 16 measured thresholds of dissociative ionisation (of halomethanes, three hydrides and three carbonyls), ωB97M-V is off by a mean of 0.25 eV (2.1%), which passes the limit of 3% that was set beforehand, as do its trends. It had no case like this one, so this counts as unchecked.", "Vertical affinities and the other thresholds have no check of their own."], "check_of_the_search": "120 of these molecules, of up to 25 atoms, were drawn at random and calculated again from other starts, with twice the search. Of 63 main-group ones, 59 kept their ionisation energies and adiabatic affinity within 0.05 eV (about 0.5% of an ionisation energy), and in 1 a value changed by over 0.2 eV or only one search found the ion. Of 57 with a transition metal, 54 kept their ionisation energies and adiabatic affinity within 0.05 eV (about 0.5% of an ionisation energy), and in none a value changed by over 0.2 eV or only one search found the ion.", "check_in_a_second_code": "Psi4 1.11 repeated ωB97M-V's single points for 56 small molecules drawn at random, from its own first guess and with no search for the electronic state. Of 99 adiabatic ionisation energies and affinities, 88 agree within 0.02 eV (about 0.2% of an ionisation energy, or 1% of an affinity), and 9 differ by over 0.1 eV. In 8 of those Psi4's total energies are the higher, as they would be if it stopped in a higher state. The median difference is 0.3 meV. ", "doubts": ["Some of these results are doubtful; see the notes after them."], "ionisation": {"vertical_ionisation_energy": {"eV": {"ωB97M-V": 7.51, "PBE0-D3(BJ)": 7.78, "r²SCAN-D4": 8.32, "B2GP-PLYP-D3(BJ)": 7.59, "CCSD(T)": 7.8}, "agreement": "They agree on its sign, and span 0.81 eV (11% of ωB97M-V's).", "of_which_eV": {"spin–orbit": 0.0}}, "adiabatic_ionisation_energy": {"eV": {"ωB97M-V": 6.54, "PBE0-D3(BJ)": 7.05, "r²SCAN-D4": 7.88, "B2GP-PLYP-D3(BJ)": 6.93, "CCSD(T)": 7.21}, "agreement": "They agree on its sign, and span 1.34 eV (20% of ωB97M-V's).", "of_which_eV": {"zero-point": -0.04, "spin–orbit": 0.0}}, "the_ion's_relaxation_from_the_neutral's_structure_in_ωB97M-V_eV": -0.92, "the_orbital_that_is_emptied_in_ωB97M-V": {"percent_on": {"Fe 3d": 65, "C 2p": 16, "O 2p": 14}, "rms_radius_Å": 1.5, "without_that_electron_it_is_a": "quartet"}}, "attachment": {"vertical_electron_affinity": {"eV": {"ωB97M-V": 1.06, "PBE0-D3(BJ)": 1.3, "r²SCAN-D4": 1.62, "B2GP-PLYP-D3(BJ)": 0.66, "CCSD(T)": 1.21}, "agreement": "They agree on its sign, and span 0.96 eV (91% of ωB97M-V's).", "of_which_eV": {"spin–orbit": 0.0}}, "adiabatic_electron_affinity": {"eV": {"ωB97M-V": 1.47, "PBE0-D3(BJ)": 1.83, "r²SCAN-D4": 2.3, "B2GP-PLYP-D3(BJ)": 1.63, "CCSD(T)": 1.95}, "agreement": "They agree on its sign, and span 0.83 eV (56% of ωB97M-V's).", "of_which_eV": {"zero-point": -0.02, "spin–orbit": 0.0}}, "anion's_vertical_detachment_energy": {"eV": {"ωB97M-V": 1.98, "PBE0-D3(BJ)": 2.23, "r²SCAN-D4": 2.54, "B2GP-PLYP-D3(BJ)": 1.63, "CCSD(T)": 2.22}, "agreement": "They agree on its sign, and span 0.91 eV (46% of ωB97M-V's).", "of_which_eV": {"spin–orbit": 0.0}}, "the_ion's_relaxation_from_the_neutral's_structure_in_ωB97M-V_eV": -0.44, "the_extra_electron's_orbital_in_the_relaxed_anion_in_ωB97M-V": {"percent_on": {"Fe 3d": 51, "N 2p": 17, "C 2p": 16, "O 2p": 8, "beyond the free atoms' filled and partly filled shells": 5}, "rms_radius_Å": 1.8, "without_that_electron_it_is_a": "triplet"}}, "breaking": {"a_threshold_is": "The least energy that an electron has to bring, for two parts at rest in their lowest forms. An ion can appear later than that, since no barrier or rate of breaking is calculated, and attachment happens only at the molecule's resonances, which aren't calculated either. A negative threshold means that the step gives out energy. To break a bond into neutrals or an ion pair, an electron usually has to excite the molecule first, which can take several eV more than the energy given. Only the breaks that are listed were calculated, and another, such as one within a ligand or the loss of H2 or HX, may need less.", "breaks": [{"parts": [{"species": "Fe(CO)2(N2)", "name": "dicarbonyl(dinitrogen)iron", "spins": {"Fe(CO)2(N2)": "triplet", "Fe(CO)2(N2)⁺": "quartet", "Fe(CO)2(N2)⁻": "doublet"}, "in_ωB97M-V_eV": {"adiabatic ionisation energy": 6.29, "adiabatic electron affinity": 0.99}}, {"species": "CO", "name": "carbon monoxide", "spins": {"CO": "singlet", "CO⁺": "doublet"}, "in_ωB97M-V_eV": {"adiabatic ionisation energy": 14.21}, "notes": ["No form of CO⁻ was found that holds its electron and lies less than 1 eV above CO, in ωB97X-D3(BJ) and without zero-point energy."]}], "thresholds": [{"bond dissociation energy at 0 K": "Fe(CO)3(N2) → Fe(CO)2(N2) + CO", "eV": {"ωB97M-V": 1.27, "PBE0-D3(BJ)": 1.41, "r²SCAN-D4": 1.62, "B2GP-PLYP-D3(BJ)": 2.08, "CCSD(T)": 1.52}, "agreement": "They agree on its sign, and span 0.81 eV (64% of ωB97M-V's).", "of_which_eV": {"zero-point": -0.09, "spin–orbit": 0.0}}, {"dissociative ionisation": "e⁻ + Fe(CO)3(N2) → Fe(CO)2(N2)⁺ + CO + 2 e⁻", "eV": {"ωB97M-V": 7.56, "PBE0-D3(BJ)": 8.12, "r²SCAN-D4": 9.15, "B2GP-PLYP-D3(BJ)": 8.05, "CCSD(T)": 8.33}, "agreement": "They agree on its sign, and span 1.59 eV (21% of ωB97M-V's).", "of_which_eV": {"zero-point": -0.11, "spin–orbit": 0.0}, "dissociation_energy_of_Fe(CO)3(N2)⁺_into_these_in_ωB97M-V_eV": 1.02}, {"dissociative ionisation": "e⁻ + Fe(CO)3(N2) → Fe(CO)2(N2) + CO⁺ + 2 e⁻", "eV": {"ωB97M-V": 15.49, "PBE0-D3(BJ)": 15.39, "r²SCAN-D4": 15.45, "B2GP-PLYP-D3(BJ)": 16.1, "CCSD(T)": 15.52}, "agreement": "They agree on its sign, and span 0.71 eV (5% of ωB97M-V's).", "of_which_eV": {"zero-point": -0.08, "spin–orbit": 0.0}, "dissociation_energy_of_Fe(CO)3(N2)⁺_into_these_in_ωB97M-V_eV": 8.95}, {"dissociative attachment": "e⁻ + Fe(CO)3(N2) → Fe(CO)2(N2)⁻ + CO", "eV": {"ωB97M-V": 0.28, "PBE0-D3(BJ)": 0.11, "r²SCAN-D4": -0.08, "B2GP-PLYP-D3(BJ)": 1.17, "CCSD(T)": 0.42}, "agreement": "They disagree on its sign, and span 1.25 eV (446% of ωB97M-V's).", "of_which_eV": {"zero-point": -0.09, "spin–orbit": 0.0}, "dissociation_energy_of_Fe(CO)3(N2)⁻_into_these_in_ωB97M-V_eV": 1.75}, {"ion pair": "e⁻ + Fe(CO)3(N2) → Fe(CO)2(N2)⁻ + CO⁺ + e⁻", "eV": {"ωB97M-V": 14.49, "PBE0-D3(BJ)": 14.08, "r²SCAN-D4": 13.76, "B2GP-PLYP-D3(BJ)": 15.2, "CCSD(T)": 14.41}, "agreement": "They agree on its sign, and span 1.44 eV (10% of ωB97M-V's).", "of_which_eV": {"zero-point": -0.08, "spin–orbit": 0.0}}]}, {"parts": [{"species": "Fe(CO)3", "name": "tricarbonyliron", "spins": {"Fe(CO)3": "triplet", "Fe(CO)3⁺": "quartet", "Fe(CO)3⁻": "doublet"}, "in_ωB97M-V_eV": {"adiabatic ionisation energy": 6.62, "adiabatic electron affinity": 1.36}}, {"species": "N2", "name": "nitrogen", "spins": {"N2": "singlet", "N2⁺": "doublet"}, "in_ωB97M-V_eV": {"adiabatic ionisation energy": 15.95}, "notes": ["No form of N2⁻ was found that holds its electron and lies less than 1 eV above N2, in ωB97X-D3(BJ) and without zero-point energy."]}], "thresholds": [{"bond dissociation energy at 0 K": "Fe(CO)3(N2) → Fe(CO)3 + N2", "eV": {"ωB97M-V": 0.59, "PBE0-D3(BJ)": 0.67, "r²SCAN-D4": 0.87, "B2GP-PLYP-D3(BJ)": 0.36, "CCSD(T)": 0.8}, "agreement": "They agree on its sign, and span 0.51 eV (86% of ωB97M-V's).", "of_which_eV": {"zero-point": -0.07, "spin–orbit": 0.0}}, {"dissociative ionisation": "e⁻ + Fe(CO)3(N2) → Fe(CO)3⁺ + N2 + 2 e⁻", "eV": {"ωB97M-V": 7.21, "PBE0-D3(BJ)": 7.72, "r²SCAN-D4": 8.7, "B2GP-PLYP-D3(BJ)": 7.67, "CCSD(T)": 7.97}, "agreement": "They agree on its sign, and span 1.49 eV (21% of ωB97M-V's).", "of_which_eV": {"zero-point": -0.09, "spin–orbit": 0.0}, "dissociation_energy_of_Fe(CO)3(N2)⁺_into_these_in_ωB97M-V_eV": 0.67}, {"dissociative ionisation": "e⁻ + Fe(CO)3(N2) → Fe(CO)3 + N2⁺ + 2 e⁻", "eV": {"ωB97M-V": 16.54, "PBE0-D3(BJ)": 16.41, "r²SCAN-D4": 16.43, "B2GP-PLYP-D3(BJ)": 15.92, "CCSD(T)": 16.35}, "agreement": "They agree on its sign, and span 0.62 eV (4% of ωB97M-V's).", "of_which_eV": {"zero-point": -0.07, "spin–orbit": 0.0}, "dissociation_energy_of_Fe(CO)3(N2)⁺_into_these_in_ωB97M-V_eV": 10.0}, {"dissociative attachment": "e⁻ + Fe(CO)3(N2) → Fe(CO)3⁻ + N2", "eV": {"ωB97M-V": -0.77, "PBE0-D3(BJ)": -0.9, "r²SCAN-D4": -1.05, "B2GP-PLYP-D3(BJ)": -1.13, "CCSD(T)": -0.94}, "agreement": "They agree on its sign, and span 0.36 eV (47% of ωB97M-V's).", "of_which_eV": {"zero-point": -0.07, "spin–orbit": 0.0}, "dissociation_energy_of_Fe(CO)3(N2)⁻_into_these_in_ωB97M-V_eV": 0.7}, {"ion pair": "e⁻ + Fe(CO)3(N2) → Fe(CO)3⁻ + N2⁺ + e⁻", "eV": {"ωB97M-V": 15.18, "PBE0-D3(BJ)": 14.83, "r²SCAN-D4": 14.51, "B2GP-PLYP-D3(BJ)": 14.44, "CCSD(T)": 14.6}, "agreement": "They agree on its sign, and span 0.74 eV (5% of ωB97M-V's).", "of_which_eV": {"zero-point": -0.07, "spin–orbit": 0.0}}]}], "notes": ["In ωB97M-V the lowest dissociative ionisation here is e⁻ + Fe(CO)3(N2) → Fe(CO)3⁺ + N2 + 2 e⁻, at 7.21 eV. It's the lowest in the other methods too.", "In ωB97M-V the lowest dissociative attachment here is e⁻ + Fe(CO)3(N2) → Fe(CO)3⁻ + N2, at -0.77 eV. It's the lowest in the other methods too."]}, "structures": [{"species": "Fe(CO)3(N2)", "spin": "triplet", "⟨S²⟩_in_ωB97M-V": 2.06, "spins_relaxed": ["singlet", "triplet"], "in_ωB97X-D3(BJ)": {"parts": [{"part": "Fe", "count": 1, "Hirshfeld_charge_e": 0.02, "Hirshfeld_spin": 1.81}, {"part": "CO", "count": 2, "distances_Å": {"Fe–C": 1.842}, "Hirshfeld_charge_e": -0.05, "Hirshfeld_spin": 0.0}, {"part": "CO", "count": 1, "distances_Å": {"Fe–C": 1.842}, "Hirshfeld_charge_e": -0.03, "Hirshfeld_spin": 0.06}, {"part": "N2", "count": 1, "distances_Å": {"Fe–N": 1.992}, "Hirshfeld_charge_e": 0.11, "Hirshfeld_spin": 0.12}], "angles_degrees": {"C–Fe–C": [97, 99], "C–Fe–N": [110, 136]}, "zero_point_energy_eV": 0.858, "atoms_Å": "Fe 0.000 0.000 0.000; C -0.248 -1.625 -0.832; O -0.442 -2.606 -1.380; C -1.781 0.450 0.143; O -2.890 0.710 0.176; C 0.425 1.010 -1.481; O 0.641 1.613 -2.423; N 0.775 -0.281 1.813; N 1.204 -0.433 2.808"}}, {"species": "Fe(CO)3(N2)⁺", "spin": "quartet", "⟨S²⟩_in_ωB97M-V": 3.78, "spins_relaxed": ["doublet", "quartet"], "electronic_energies_of_other_low_spins_over_this_one_eV": {"doublet": {"ωB97M-V": 0.23, "PBE0-D3(BJ)": 0.1, "r²SCAN-D4": -0.26, "B2GP-PLYP-D3(BJ)": -0.03}}, "starts_relaxed": {"by the learned potential": 40, "by DFT": 5}, "in_ωB97X-D3(BJ)": {"parts": [{"part": "Fe", "count": 1, "Hirshfeld_charge_e": 0.23, "Hirshfeld_spin": 2.78}, {"part": "CO", "count": 3, "distances_Å": {"Fe–C": 2.024}, "Hirshfeld_charge_e": 0.19, "Hirshfeld_spin": 0.06}, {"part": "N2", "count": 1, "distances_Å": {"Fe–N": 2.121}, "Hirshfeld_charge_e": 0.2, "Hirshfeld_spin": 0.05}], "angles_degrees": {"C–Fe–C": [110, 111], "C–Fe–N": [108, 109]}, "zero_point_energy_eV": 0.814, "atoms_Å": "Fe 0.000 0.000 0.000; C 1.283 1.559 -0.151; O 1.989 2.425 -0.221; C -1.902 0.666 0.194; O -2.950 1.041 0.310; C 0.503 -1.181 1.568; O 0.780 -1.823 2.441; N 0.126 -1.154 -1.775; N 0.187 -1.748 -2.686"}}, {"species": "Fe(CO)3(N2)⁻", "spin": "doublet", "⟨S²⟩_in_ωB97M-V": 0.8, "spins_relaxed": ["doublet", "quartet"], "starts_relaxed": {"by the learned potential": 24, "by DFT": 3}, "in_ωB97X-D3(BJ)": {"parts": [{"part": "Fe", "count": 1, "Hirshfeld_charge_e": -0.14, "Hirshfeld_spin": 0.94}, {"part": "CO", "count": 2, "distances_Å": {"Fe–C": 1.769}, "Hirshfeld_charge_e": -0.26, "Hirshfeld_spin": 0.02}, {"part": "CO", "count": 1, "distances_Å": {"Fe–C": 1.774}, "Hirshfeld_charge_e": -0.21, "Hirshfeld_spin": -0.03}, {"part": "N2", "count": 1, "distances_Å": {"Fe–N": 1.856}, "Hirshfeld_charge_e": -0.13, "Hirshfeld_spin": 0.04}], "angles_degrees": {"C–Fe–C": [97, 98, 114], "C–Fe–N": [105, 119]}, "zero_point_energy_eV": 0.88, "atoms_Å": "Fe 0.000 0.000 0.000; C -0.319 -1.584 -0.721; O -0.594 -2.581 -1.251; C -1.687 0.511 0.204; O -2.793 0.843 0.309; C 0.476 1.240 -1.169; O 0.706 2.037 -1.984; N 0.724 0.068 1.707; N 1.155 0.110 2.729"}}], "notes_on_the_results": {"doubts": ["ωB97M-V is 0.76 eV from CCSD(T) for e⁻ + Fe(CO)3(N2) → Fe(CO)2(N2)⁺ + CO + 2 e⁻ (and over 0.35 eV for the adiabatic electron affinity, the adiabatic ionisation energy and 2 more thresholds), so the main value is unsure.", "CCSD(T) is unsure, since its triples move it by 1.11 eV for e⁻ + Fe(CO)3(N2) → Fe(CO)2(N2)⁺ + CO + 2 e⁻ (and over 0.6 eV for the adiabatic ionisation energy and 1 more threshold).", "The double hybrid lies 0.89 eV outside the other functionals' range for e⁻ + Fe(CO)3(N2) → Fe(CO)2(N2)⁻ + CO (and over 0.6 eV for 2 more thresholds). Either side may be wrong, as where one determinant describes a species badly.", "In the reference determinant of CCSD(T), Fe(CO)3(N2) is a mixture of spins (⟨S²⟩ is 2.36, against 2.00 for a pure triplet), which makes CCSD(T) and B2GP-PLYP-D3(BJ) less sure.", "The methods disagree on the spin of Fe(CO)3(N2)⁺: the doublet is lower in r²SCAN-D4 and B2GP-PLYP-D3(BJ), by up to 0.26 eV. The relaxed Fe(CO)3(N2)⁺ is taken as the quartet in every method.", "In the reference determinant of CCSD(T), Fe(CO)3(N2)⁻ is a mixture of spins (⟨S²⟩ is 1.47, against 0.75 for a pure doublet), which makes CCSD(T) and B2GP-PLYP-D3(BJ) less sure.", "The methods disagree on the spin of Fe(CO)2(N2): the singlet is lower in B2GP-PLYP-D3(BJ), by up to 0.38 eV. The relaxed Fe(CO)2(N2) is taken as the triplet in every method.", "In the reference determinant of CCSD(T), Fe(CO)2(N2) is a mixture of spins (⟨S²⟩ is 2.30, against 2.00 for a pure triplet), which makes CCSD(T) and B2GP-PLYP-D3(BJ) less sure.", "In B2GP-PLYP-D3(BJ), Fe(CO)2(N2) slid away from the electronic state that it started in.", "In ωB97M-V, Fe(CO)2(N2)⁻ is a mixture of spins (⟨S²⟩ is 0.99, against 0.75 for a pure doublet), and no energy is corrected for that.", "In B2GP-PLYP-D3(BJ), Fe(CO)2(N2)⁻ slid away from the electronic state that it started in.", "In the reference determinant of CCSD(T), Fe(CO)3 is a mixture of spins (⟨S²⟩ is 2.20, against 2.00 for a pure triplet), which makes CCSD(T) and B2GP-PLYP-D3(BJ) less sure.", "The methods disagree on the spin of Fe(CO)3⁻: the quartet is lower in B2GP-PLYP-D3(BJ), by up to 0.21 eV. The relaxed Fe(CO)3⁻ is taken as the doublet in every method.", "In the reference determinant of CCSD(T), Fe(CO)3⁻ is a mixture of spins (⟨S²⟩ is 1.29, against 0.75 for a pure doublet), which makes CCSD(T) and B2GP-PLYP-D3(BJ) less sure.", "In ωB97M-V, Fe(CO)3(N2)⁻ at the neutral's structure is a mixture of spins (⟨S²⟩ is 0.99, against 0.75 for a pure doublet), and no energy is corrected for that.", "In the reference determinant of CCSD(T), Fe(CO)3(N2) at the anion's structure is a mixture of spins (⟨S²⟩ is 2.21, against 2.00 for a pure triplet), which makes CCSD(T) and B2GP-PLYP-D3(BJ) less sure."]}, "run_times": ["ωB97X-D3(BJ) relaxations of a neutral species, with its vibrations, and its single points in four functionals and with spin–orbit coupling, and its ions at that structure, its Hartree–Fock orbitals and its dipole in small fields, in PySCF, 3 runs (7 to 9 atoms): 1,096 to 1,999 s each on 8 vCPUs (AMD EPYC).", "CCSD(T) in a quadruple-zeta basis, in PySCF, 6 runs (9 atoms): 5,980 to 17,620 s each on 32 vCPUs (AMD EPYC).", "search over the ions' shapes, conformers and spins, with the learned potential OrbMol-v2, 3 runs (7 to 9 atoms): 38 to 39 s each on 4 vCPUs (AMD EPYC).", "ωB97X-D3(BJ) relaxations of a cation, with its vibrations, and its single points in four functionals and with spin–orbit coupling, in PySCF, 3 runs (7 to 9 atoms): 1,305 to 1,605 s each on 8 vCPUs (AMD EPYC).", "ωB97X-D3(BJ) relaxations of an anion, with its vibrations, and its single points in four functionals and with spin–orbit coupling, in PySCF, 3 runs (7 to 9 atoms): 1,766 to 3,032 s each on 8 vCPUs (AMD EPYC).", "search over shapes, conformers and spins, with the learned potential OrbMol-v2 (7 atoms): 29 s on 4 vCPUs (AMD EPYC).", "CCSD(T) in a quadruple-zeta basis, in PySCF, 12 runs (7 atoms): 1,381 to 4,358 s each on 16 vCPUs (AMD EPYC, Intel Xeon).", "ωB97X-D3(BJ) relaxations of a neutral species, with its vibrations, and its single points in four functionals and with spin–orbit coupling, and its ions at that structure, its Hartree–Fock orbitals and its dipole in small fields, in PySCF, 2 runs (2 atoms): 21 to 27 s each on 4 vCPUs (AMD EPYC).", "CCSD(T) in a quadruple-zeta basis, in PySCF, 4 runs (2 atoms): 7 to 13 s each on 4 vCPUs (AMD EPYC).", "ωB97X-D3(BJ) relaxations of a cation, with its vibrations, and its single points in four functionals and with spin–orbit coupling, in PySCF, 2 runs (2 atoms): 26 to 27 s each on 4 vCPUs (AMD EPYC).", "ωB97X-D3(BJ) relaxations of an anion, in PySCF, 2 runs (2 atoms): 14 s each on 4 vCPUs (AMD EPYC)."]}